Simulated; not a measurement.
{"material": "Si₀.₀₆₂₅Ge₀.₉₃₇₅/Si₀.₅₆₂₅Ge₀.₄₃₇₅ on Ge(001)", "family": "junctions of silicon, germanium and tin", "design": {"substrate": "Ge", "face": "001", "first": "Si0.0625Ge0.9375", "second": "Si0.5625Ge0.4375"}, "junction": "Si₀.₀₆₂₅Ge₀.₉₃₇₅/Si₀.₅₆₂₅Ge₀.₄₃₇₅ on Ge(001)", "substrate": "Ge", "face": "001", "method": "VASP. Each layer is strained to the substrate's lattice and relaxed in r²SCAN+rVV10. Its band edges are HSE06's, plus the shift that spin–orbit coupling gives the valence edge in r²SCAN. A superlattice of the two, relaxed in r²SCAN, lines them up. An alloy's conduction edge is the centre of its lowest unfolded valley. Its valence edge comes from the centre of its cell's three top levels, split again by the standard three-band formula, with its parents' calculated splitting under this strain and the cell's own strength of spin–orbit coupling.", "check_against_measurements": {"summary": "Against 19 measured junctions on (001), the barrier for holes missed by 0.10 eV on average, which passed narrowly. Most were measured by only one laboratory each, 17 have pure silicon as one side, and only three differ in tin, by up to 10%. The four barriers for electrons all join silicon to alloys with at most 35% germanium, so those in germanium-rich or tin alloys are unchecked, as are junctions of germanium with its tin alloys, the (110) face and the gaps.", "properties": {"barrier for holes": {"bar": "met", "least_change_taken_as_resolved": "0.2 eV"}, "barrier for electrons": {"bar": "missed, with only four measured junctions against the six needed, though those were 0.05 eV off on average", "least_change_taken_as_resolved": "0.2 eV"}}}, "limits": "The atoms are at rest and the interfaces abrupt. Each layer is taken as coherent and uniform, whether or not it could be grown so. This method's gaps are mostly too small, by up to about 0.3 eV in cubic III–V compounds, 0.5 in cubic II–VI ones and 0.9 in ZnO, so it can close a narrow gap that is really open. Against the centre of the top levels in cells of 256 atoms, in r²SCAN without spin–orbit coupling, an alloy's valence edge was mostly within 0.04 eV, but up to 0.12 too low in alloys of very unlike anions, whose highest, partly localised level lay up to 0.18 above it. The small cell also mixes the valleys, so the conduction edge can lie 0.3 eV above the cell's lowest level, and is then uncertain by about 0.1.", "definition": "A barrier is the step in energy that a carrier meets in passing from the first layer into the second, as the mean of the superlattice's two interfaces. For electrons it is the second layer's conduction edge less the first's, and for holes the first layer's valence edge less the second's.", "barriers_eV": {"HSE06": {"electrons": -0.399, "holes": 0.212}, "HSE06 with spin–orbit coupling": {"electrons": -0.399, "holes": 0.278}}, "alignment_as_calculated": "of type II, with electrons in the second layer and holes in the first, whose edges lie 0.36 eV apart", "first_layer": {"material": "Si0.0625Ge0.9375", "cell": "one special quasirandom structure of 32 atoms", "unstrained_a_by_Vegards_law_A": 5.637, "mean_strain_in_plane_percent": 0.23, "strain_along_growth_axis_percent": -0.19, "mean_tensile_stress_in_plane_GPa": 0.4, "mean_bond_lengths_A": {"Ge–Ge": 2.448, "Si–Ge": 2.409}, "band_gap_eV": {"HSE06": 0.842, "HSE06 with spin–orbit coupling": 0.76}, "HSE06_valleys_above_conduction_edge_eV": {"L": [0.0, 0.0, 0.0, 0.0], "Δ": [0.2, 0.2, 0.15], "Γ": [0.19], "X": [0.38, 0.34, 0.31]}, "splitting_of_top_two_valence_bands_from_its_parents_under_this_strain_eV": 0.021, "small_cells_own_highest_level_above_the_valence_edge_eV": 0.001, "structure_before_relaxing": {"cell_A": [[7.99, 0.0, 0.0], [0.0, 7.99, 0.0], [0.0, 0.0, 11.25]], "symbols": ["Ge", "Si", "Ge", "Ge", "Ge", "Ge", "Ge", "Ge", "Ge", "Ge", "Ge", "Ge", "Ge", "Ge", "Ge", "Ge", "Ge", "Ge", "Ge", "Ge", "Ge", "Ge", "Ge", "Si", "Ge", "Ge", "Ge", "Ge", "Ge", "Ge", "Ge", "Ge"], "positions_A": [[0.0, 0.0, 0.703], [1.998, 0.0, 2.109], [1.998, 1.998, 3.516], [0.0, 1.998, 4.922], [0.0, 0.0, 6.328], [1.998, 0.0, 7.734], [1.998, 1.998, 9.14], [0.0, 1.998, 10.547], [0.0, 3.995, 0.703], [1.998, 3.995, 2.109], [1.998, 5.993, 3.516], [0.0, 5.993, 4.922], [0.0, 3.995, 6.328], [1.998, 3.995, 7.734], [1.998, 5.993, 9.14], [0.0, 5.993, 10.547], [3.995, 0.0, 0.703], [5.993, 0.0, 2.109], [5.993, 1.998, 3.516], [3.995, 1.998, 4.922], [3.995, 0.0, 6.328], [5.993, 0.0, 7.734], [5.993, 1.998, 9.14], [3.995, 1.998, 10.547], [3.995, 3.995, 0.703], [5.993, 3.995, 2.109], [5.993, 5.993, 3.516], [3.995, 5.993, 4.922], [3.995, 3.995, 6.328], [5.993, 3.995, 7.734], [5.993, 5.993, 9.14], [3.995, 5.993, 10.547]]}, "structure_after_relaxing": {"cell_A": [[7.99, 0.0, 0.0], [0.0, 7.99, 0.0], [0.0, 0.0, 11.253]], "symbols": ["Ge", "Si", "Ge", "Ge", "Ge", "Ge", "Ge", "Ge", "Ge", "Ge", "Ge", "Ge", "Ge", "Ge", "Ge", "Ge", "Ge", "Ge", "Ge", "Ge", "Ge", "Ge", "Ge", "Si", "Ge", "Ge", "Ge", "Ge", "Ge", "Ge", "Ge", "Ge"], "positions_A": [[0.028, 0.001, 0.727], [2.002, 0.004, 2.103], [1.998, 1.969, 3.493], [0.005, 1.994, 4.917], [0.0, 0.005, 6.336], [2.002, 0.005, 7.743], [2.026, 1.998, 9.167], [0.004, 1.993, 10.556], [0.0, 3.995, 0.703], [2.002, 3.991, 2.103], [2.003, 6.021, 3.486], [0.005, 5.997, 4.917], [0.004, 3.991, 6.33], [2.002, 3.99, 7.743], [1.998, 5.993, 9.143], [0.004, 5.998, 10.556], [3.967, 0.028, 0.703], [5.988, 0.004, 2.104], [5.993, 1.997, 3.517], [3.99, 1.993, 4.917], [3.995, 0.0, 6.33], [5.989, 0.005, 7.743], [5.965, 1.993, 9.173], [3.991, 1.993, 10.557], [3.994, 3.968, 0.68], [5.988, 3.991, 2.104], [5.989, 5.993, 3.511], [3.991, 5.997, 4.917], [3.991, 3.995, 6.324], [5.988, 3.99, 7.743], [5.992, 5.997, 9.149], [3.991, 5.997, 10.556]]}}, "second_layer": {"material": "Si0.5625Ge0.4375", "cell": "one special quasirandom structure of 32 atoms", "unstrained_a_by_Vegards_law_A": 5.527, "mean_strain_in_plane_percent": 2.23, "strain_along_growth_axis_percent": -1.86, "mean_tensile_stress_in_plane_GPa": 3.7, "mean_bond_lengths_A": {"Ge–Ge": 2.46, "Si–Ge": 2.42, "Si–Si": 2.38}, "band_gap_eV": {"HSE06": 0.655, "HSE06 with spin–orbit coupling": 0.64}, "HSE06_valleys_above_conduction_edge_eV": {"Δ": [0.39, 0.39, 0.0], "X": [0.48, 0.5, 0.18], "L": [0.58, 0.58, 0.58, 0.58], "Γ": [1.54]}, "splitting_of_top_two_valence_bands_from_its_parents_under_this_strain_eV": 0.25, "small_cells_own_highest_level_above_the_valence_edge_eV": -0.009, "structure_before_relaxing": {"cell_A": [[7.99, 0.0, 0.0], [0.0, 7.99, 0.0], [0.0, 0.0, 10.828]], "symbols": ["Si", "Si", "Ge", "Si", "Si", "Si", "Ge", "Si", "Ge", "Si", "Si", "Si", "Ge", "Ge", "Si", "Ge", "Si", "Si", "Si", "Si", "Si", "Ge", "Si", "Ge", "Ge", "Ge", "Si", "Ge", "Ge", "Ge", "Si", "Ge"], "positions_A": [[0.0, 0.0, 0.677], [1.998, 0.0, 2.03], [1.998, 1.998, 3.384], [0.0, 1.998, 4.737], [0.0, 0.0, 6.091], [1.998, 0.0, 7.444], [1.998, 1.998, 8.797], [0.0, 1.998, 10.151], [0.0, 3.995, 0.677], [1.998, 3.995, 2.03], [1.998, 5.993, 3.384], [0.0, 5.993, 4.737], [0.0, 3.995, 6.091], [1.998, 3.995, 7.444], [1.998, 5.993, 8.797], [0.0, 5.993, 10.151], [3.995, 0.0, 0.677], [5.993, 0.0, 2.03], [5.993, 1.998, 3.384], [3.995, 1.998, 4.737], [3.995, 0.0, 6.091], [5.993, 0.0, 7.444], [5.993, 1.998, 8.797], [3.995, 1.998, 10.151], [3.995, 3.995, 0.677], [5.993, 3.995, 2.03], [5.993, 5.993, 3.384], [3.995, 5.993, 4.737], [3.995, 3.995, 6.091], [5.993, 3.995, 7.444], [5.993, 5.993, 8.797], [3.995, 5.993, 10.151]]}, "structure_after_relaxing": {"cell_A": [[7.99, 0.0, 0.0], [0.0, 7.99, 0.0], [0.0, 0.0, 10.849]], "symbols": ["Si", "Si", "Ge", "Si", "Si", "Si", "Ge", "Si", "Ge", "Si", "Si", "Si", "Ge", "Ge", "Si", "Ge", "Si", "Si", "Si", "Si", "Si", "Ge", "Si", "Ge", "Ge", "Ge", "Si", "Ge", "Ge", "Ge", "Si", "Ge"], "positions_A": [[-0.007, 0.021, 0.703], [1.99, -0.018, 2.013], [1.998, 1.982, 3.39], [-0.017, 1.96, 4.741], [0.022, -0.006, 6.075], [1.991, -0.017, 7.414], [1.967, 1.953, 8.815], [-0.018, 1.96, 10.189], [0.023, 3.972, 0.678], [1.989, 4.013, 2.064], [1.968, 6.008, 3.361], [0.002, 6.031, 4.712], [-0.009, 4.003, 6.048], [1.989, 4.015, 7.467], [1.997, 6.037, 8.786], [0.003, 6.031, 10.158], [4.001, -0.007, 0.729], [5.999, 0.002, 2.041], [5.993, 1.951, 3.419], [4.013, 1.959, 4.743], [3.974, 0.021, 6.102], [6.001, 0.003, 7.442], [6.022, 1.981, 8.843], [4.015, 1.961, 10.191], [3.973, 4.005, 0.707], [6.002, 3.992, 2.097], [6.021, 6.037, 3.391], [3.992, 6.03, 4.714], [4.004, 3.971, 6.078], [6.002, 3.991, 7.499], [5.993, 6.008, 8.814], [3.992, 6.033, 10.158]]}}, "superlattice_before_relaxing": {"cell_A": [[7.99, 0.0, 0.0], [0.0, 7.99, 0.0], [0.0, 0.0, 33.153]], "symbols": ["Ge", "Si", "Ge", "Ge", "Ge", "Ge", "Ge", "Ge", "Ge", "Ge", "Ge", "Ge", "Ge", "Ge", "Ge", "Ge", "Ge", "Ge", "Ge", "Ge", "Ge", "Ge", "Ge", "Si", "Ge", "Ge", "Ge", "Ge", "Ge", "Ge", "Ge", "Ge", "Ge", "Si", "Ge", "Ge", "Ge", "Ge", "Ge", "Ge", "Ge", "Ge", "Ge", "Ge", "Ge", "Ge", "Ge", "Ge", "Si", "Si", "Ge", "Si", "Si", "Si", "Ge", "Si", "Ge", "Si", "Si", "Si", "Ge", "Ge", "Si", "Ge", "Si", "Si", "Si", "Si", "Si", "Ge", "Si", "Ge", "Ge", "Ge", "Si", "Ge", "Ge", "Ge", "Si", "Ge", "Si", "Si", "Ge", "Si", "Ge", "Si", "Si", "Si", "Si", "Si", "Si", "Si", "Ge", "Ge", "Si", "Ge"], "positions_A": [[0.028, 0.001, 0.727], [2.002, 0.004, 2.103], [1.998, 1.969, 3.493], [0.005, 1.994, 4.917], [0.0, 0.005, 6.336], [2.002, 0.005, 7.743], [2.026, 1.998, 9.167], [0.004, 1.993, 10.556], [0.0, 3.995, 0.703], [2.002, 3.991, 2.103], [2.003, 6.021, 3.486], [0.005, 5.997, 4.917], [0.004, 3.991, 6.33], [2.002, 3.99, 7.743], [1.998, 5.993, 9.143], [0.004, 5.998, 10.556], [3.967, 0.028, 0.703], [5.988, 0.004, 2.104], [5.993, 1.997, 3.517], [3.99, 1.993, 4.917], [3.995, 0.0, 6.33], [5.989, 0.005, 7.743], [5.965, 1.993, 9.173], [3.991, 1.993, 10.557], [3.994, 3.968, 0.68], [5.988, 3.991, 2.104], [5.989, 5.993, 3.511], [3.991, 5.997, 4.917], [3.991, 3.995, 6.324], [5.988, 3.99, 7.743], [5.992, 5.997, 9.149], [3.991, 5.997, 10.556], [0.028, 0.001, 11.98], [2.002, 0.004, 13.356], [1.998, 1.969, 14.746], [0.005, 1.994, 16.17], [0.0, 3.995, 11.956], [2.002, 3.991, 13.356], [2.003, 6.021, 14.739], [0.005, 5.997, 16.17], [3.967, 0.028, 11.956], [5.988, 0.004, 13.356], [5.993, 1.997, 14.77], [3.99, 1.993, 16.169], [3.994, 3.968, 11.933], [5.988, 3.991, 13.356], [5.989, 5.993, 14.764], [3.991, 5.997, 16.169], [7.983, 0.021, 17.582], [1.99, 7.973, 18.892], [1.998, 1.982, 20.27], [7.973, 1.96, 21.62], [0.022, 7.984, 22.954], [1.991, 7.973, 24.294], [1.967, 1.953, 25.694], [7.972, 1.96, 27.068], [0.023, 3.972, 17.557], [1.989, 4.013, 18.944], [1.968, 6.008, 20.241], [0.002, 6.031, 21.592], [7.981, 4.003, 22.927], [1.989, 4.015, 24.346], [1.997, 6.037, 25.665], [0.003, 6.031, 27.037], [4.001, 7.983, 17.608], [5.999, 0.002, 18.92], [5.993, 1.951, 20.299], [4.013, 1.959, 21.623], [3.974, 0.021, 22.981], [6.001, 0.003, 24.322], [6.022, 1.981, 25.723], [4.015, 1.961, 27.07], [3.973, 4.005, 17.586], [6.002, 3.992, 18.976], [6.021, 6.037, 20.27], [3.992, 6.03, 21.593], [4.004, 3.971, 22.957], [6.002, 3.991, 24.378], [5.993, 6.008, 25.694], [3.992, 6.033, 27.038], [7.983, 0.021, 28.431], [1.99, 7.973, 29.741], [1.998, 1.982, 31.118], [7.973, 1.96, 32.469], [0.023, 3.972, 28.406], [1.989, 4.013, 29.792], [1.968, 6.008, 31.089], [0.002, 6.031, 32.441], [4.001, 7.983, 28.457], [5.999, 0.002, 29.769], [5.993, 1.951, 31.148], [4.013, 1.959, 32.472], [3.973, 4.005, 28.435], [6.002, 3.992, 29.825], [6.021, 6.037, 31.119], [3.992, 6.03, 32.442]]}, "superlattice_after_relaxing": {"cell_A": [[7.99, 0.0, 0.0], [0.0, 7.99, 0.0], [0.0, 0.0, 33.153]], "symbols": ["Ge", "Si", "Ge", "Ge", "Ge", "Ge", "Ge", "Ge", "Ge", "Ge", "Ge", "Ge", "Ge", "Ge", "Ge", "Ge", "Ge", "Ge", "Ge", "Ge", "Ge", "Ge", "Ge", "Si", "Ge", "Ge", "Ge", "Ge", "Ge", "Ge", "Ge", "Ge", "Ge", "Si", "Ge", "Ge", "Ge", "Ge", "Ge", "Ge", "Ge", "Ge", "Ge", "Ge", "Ge", "Ge", "Ge", "Ge", "Si", "Si", "Ge", "Si", "Si", "Si", "Ge", "Si", "Ge", "Si", "Si", "Si", "Ge", "Ge", "Si", "Ge", "Si", "Si", "Si", "Si", "Si", "Ge", "Si", "Ge", "Ge", "Ge", "Si", "Ge", "Ge", "Ge", "Si", "Ge", "Si", "Si", "Ge", "Si", "Ge", "Si", "Si", "Si", "Si", "Si", "Si", "Si", "Ge", "Ge", "Si", "Ge"], "positions_A": [[0.031, -0.003, 0.692], [1.991, 0.004, 2.096], [1.991, 1.974, 3.478], [0.004, 1.995, 4.911], [0.0, 0.006, 6.334], [2.003, 0.006, 7.743], [2.026, 1.999, 9.171], [0.004, 1.996, 10.563], [-0.004, 4.0, 0.647], [1.992, 3.992, 2.075], [1.994, 6.017, 3.473], [0.007, 5.995, 4.917], [0.004, 3.989, 6.329], [2.003, 3.989, 7.741], [1.998, 5.991, 9.145], [0.003, 5.994, 10.563], [3.965, 0.022, 0.717], [5.999, -0.003, 2.094], [5.999, 1.999, 3.497], [3.991, 1.995, 4.898], [3.994, 0.001, 6.319], [5.986, 0.005, 7.742], [5.964, 1.995, 9.175], [3.991, 1.996, 10.562], [3.999, 3.976, 0.67], [5.999, 3.999, 2.084], [5.996, 5.992, 3.506], [3.988, 5.995, 4.902], [3.99, 3.994, 6.314], [5.986, 3.989, 7.74], [5.991, 5.994, 9.15], [3.991, 5.994, 10.562], [0.025, 0.001, 11.985], [2.004, 0.004, 13.353], [2.001, 1.955, 14.759], [0.011, 1.96, 16.189], [0.0, 3.993, 11.976], [2.004, 3.99, 13.381], [2.006, 6.034, 14.752], [0.004, 6.027, 16.177], [3.968, 0.029, 11.956], [5.985, 0.007, 13.363], [5.989, 1.988, 14.796], [3.984, 1.962, 16.204], [3.994, 3.966, 11.948], [5.985, 3.987, 13.381], [5.984, 6.001, 14.775], [3.991, 6.028, 16.193], [7.988, -0.003, 17.581], [1.992, 7.965, 18.89], [1.996, 1.979, 20.266], [7.973, 1.959, 21.617], [0.021, 7.984, 22.951], [1.991, 7.973, 24.29], [1.967, 1.951, 25.696], [7.971, 1.957, 27.07], [0.029, 3.995, 17.564], [1.992, 4.018, 18.95], [1.972, 6.008, 20.247], [0.0, 6.032, 21.587], [7.981, 4.003, 22.924], [1.99, 4.014, 24.346], [1.997, 6.04, 25.664], [0.003, 6.035, 27.037], [3.997, 7.985, 17.595], [5.998, 0.002, 18.909], [5.995, 1.949, 20.293], [4.014, 1.957, 21.617], [3.976, 0.022, 22.98], [6.001, 0.004, 24.321], [6.023, 1.978, 25.725], [4.016, 1.959, 27.074], [3.966, 4.0, 17.58], [5.999, 3.989, 18.969], [6.018, 6.037, 20.263], [3.995, 6.031, 21.596], [4.007, 3.969, 22.956], [6.003, 3.99, 24.38], [5.994, 6.011, 25.693], [3.993, 6.037, 27.039], [7.982, 0.021, 28.438], [1.989, 7.974, 29.748], [1.997, 1.99, 31.12], [7.973, 1.984, 32.471], [0.022, 3.973, 28.402], [1.987, 4.014, 29.786], [1.964, 6.003, 31.087], [0.01, 6.009, 32.448], [4.002, 7.983, 28.467], [6.001, 0.002, 29.782], [5.993, 1.959, 31.153], [4.012, 1.983, 32.472], [3.974, 4.007, 28.434], [6.003, 3.995, 29.824], [6.024, 6.033, 31.131], [3.984, 6.01, 32.438]]}, "run_times": ["r²SCAN+rVV10 relaxation of a strained layer in VASP, 2 runs (32 atoms): 1,375 to 2,108 s each on 16 vCPUs (AMD EPYC, Intel Xeon).", "r²SCAN and HSE06 levels of a strained layer in VASP, 2 runs (32 atoms): 1,214 to 4,046 s each on 16 vCPUs (AMD EPYC, Intel Xeon).", "r²SCAN levels of a strained layer, without and with spin–orbit coupling, in VASP, 2 runs (32 atoms): 579 to 776 s each on 16 vCPUs (AMD EPYC, Intel Xeon).", "r²SCAN relaxation of the superlattice in VASP (96 atoms): 1,402 s on 60 vCPUs (AMD EPYC)."]}